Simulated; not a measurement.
{"formula": "Mg4CdS5", "space_group": "I-4m2", "property": "Seebeck coefficient against doping and temperature", "of": {"carriers": "holes"}, "method": {"name": "Boltzmann equation at a constant relaxation time, on HSE06's bands with spin–orbit coupling, as our own script fitted them to its levels and r²SCAN's", "program": "The DFT code and BoltzTraP2 26.3.1", "known_error": "In our only tests with gaps over 1 eV in r²SCAN, on three oxides and TiCoSb, whose gaps reach 2.2 eV, it fell short of all 14 measured coefficients, typically by a third. Our checks add no k-points between the lines that a note describes, so a value can occasionally be off by several times what they show, above all where many bands cross near an edge, as in a supercell."}, "notes": ["Each mass is that of one parabolic band with as many holes and the same conductivity or Seebeck coefficient.", "The values without an axis are for grains of all orientations side by side.", "While one sign of carrier conducts, the coefficient depends on how the relaxation time changes with energy, and not on its length. The second set of values has scattering in proportion to the density of states, which in doped crystals missed measurements by more, nearly always falling short, and sometimes had the wrong sign.", "Doping only moves the Fermi level in the static crystal's bands, which is crude at 10²¹ per cm³. Phonon drag and polarons are left out, and whether the crystal can be so doped or so heated isn't calculated.", "The remaining notes are on the crystal's structure and ground state.", "The gap in r²SCAN is typically 20 to 30% too narrow, by our tests."], "caution": "Some of these results are doubtful; see the notes after them.", "structure": {"cell": {"a": 4.037, "c": 28.479}, "sites": [["Mg", "4e", 0, 0, 0.2009], ["Mg", "4e", 0, 0, 0.3974], ["Cd", "2a", 0, 0, 0], ["S", "2c", 0, 0.5, 0.25], ["S", "4f", 0, 0.5, 0.054], ["S", "4f", 0, 0.5, 0.6518]], "relaxed_in": "r²SCAN", "starting_structure": "a calculated one, made by putting other elements into a structure from the Materials Project or the Crystallography Open Database and relaxing it with the learned potential PET-OMat"}, "values": {"net_doping_per_cm3": [1e+18, 1e+19, 1e+20, 1e+21], "seebeck_coefficient_microvolt_per_K": {"300 K": [660, 462, 270, 92], "600 K": [734, 536, 338, 144], "900 K": [771, 573, 374, 178]}, "seebeck_coefficient_with_scattering_by_density_of_states_microvolt_per_K": {"300 K": [578, 382, 210, 83], "600 K": [698, 500, 306, 124], "900 K": [742, 543, 346, 152]}, "seebeck_coefficient_by_axis_microvolt_per_K": {"a": {"300 K": [661, 464, 271, 92], "600 K": [733, 535, 337, 142], "900 K": [769, 571, 372, 176]}, "c": {"300 K": [623, 426, 240, 99], "600 K": [748, 550, 355, null], "900 K": [null, null, null, null]}}, "conductivity_over_relaxation_time_1e18_per_ohm_m_s": {"300 K": [0.015, 0.15, 1.5, 15], "600 K": [0.014, 0.14, 1.4, 14], "900 K": [0.014, 0.14, 1.4, 13]}, "conductivity_over_relaxation_time_by_axis_1e18_per_ohm_m_s": {"a": {"300 K": [0.022, 0.22, 2.2, 21], "600 K": [0.021, 0.21, 2.1, 20], "900 K": [0.019, 0.19, 1.9, 19]}, "c": {"300 K": [0.0019, 0.019, 0.17, 1.4], "600 K": [0.0016, 0.016, 0.16, null], "900 K": [null, null, null, null]}}, "fermi_level_below_the_valence_band_top_eV": {"300 K": [-0.12, -0.06, 0.0, 0.1], "600 K": [-0.31, -0.19, -0.07, 0.08], "900 K": [-0.52, -0.34, -0.15, 0.05]}, "conductivity_mass_in_electron_masses": {"300 K": [1.8, 1.8, 1.9, 1.9], "600 K": [1.9, 1.9, 2.0, 2.0], "900 K": [2.1, 2.1, 2.1, 2.2]}, "seebeck_mass_in_electron_masses": {"300 K": [3.6, 3.6, 3.7, 3.3], "600 K": [3.2, 3.2, 3.2, 2.9], "900 K": [2.9, 2.9, 2.8, 2.6]}, "highest_power_factor_over_relaxation_time_1e10_W_per_m_K2_s": {"300 K": 15, "600 K": 30, "900 K": 41}, "doping_at_that_power_factor_per_cm3": {"300 K": 4e+20, "600 K": 7e+20, "900 K": 1e+21}, "seebeck_coefficient_at_that_power_factor_microvolt_per_K": {"300 K": 156, "600 K": 169, "900 K": 178}, "gap_of_these_bands_eV": 3.71}, "ground_state": {"method": "r²SCAN", "program": "dft", "energy_above_hull_meV_per_atom": 27, "magnetic_order": "none"}, "notes_on_the_results": {"notes": ["The bands are r²SCAN's, corrected by a fit to HSE06's own levels at 37 k-points. Near the edges the fit misses a point that is left out of it by about 1 meV, on average.", "The bands have a gap of 3.71 eV, against a gap of 3.23 eV in r²SCAN with spin–orbit coupling.", "The sums count the calculated bands' states within 1.2 eV of the band edges, with BoltzTraP2's limit on the Fermi function's argument (fd._FD_XMAX) set to 60. For the second set, our script finds the mean squared velocity at each energy in bins of 0.005 meV, on up to eight randomly shifted k-meshes.", "BoltzTraP2 interpolated the bands from 195 k-points that symmetry leaves distinct, and misses further points near the edges by about 2 meV. The crystal's lattice planes lie up to 14.2 Å apart, so each k-point near a band edge was put on a line of 12 across the zone, at right angles to those planes. As a check, the sums were repeated with lines of half as many, and with a Fourier series that is smoother from one line to the next, each time with other random shifts. That changes the given tables of Seebeck coefficients and conductivities by 5% or less, with a coefficient's size taken as at least 86 μV/K and at most 500. Any that it changes by over 5%, or doesn't give, is null, as is an axis's coefficient wherever its conductivity is. So is any mass or power factor that rests on one, or itself changes by over 10%, or whose best doping isn't settled.", "The highest power factor is sought among the dopings of 10¹⁷ to 10²¹ per cm³ that give the coefficient the carriers' own sign, and leave the Fermi level within 0.5 eV of the gap. At 900 K it is still rising at one of those limits.", "The remaining notes are on the crystal's structure and ground state.", "Another structure of this formula, one from Alexandria in space group P3m1, lies 6 meV per atom below the crystal."]}, "run_times": {"this_property": ["r²SCAN+SOC single point with band energies, 3 runs (10 atoms, 49 k-points): from 15 s (bands at 30 k-points) to 76 s (bands at 113 k-points) on 16 vCPUs, summing to 1.8 min.", "r²SCAN+SOC single point with band energies, 2 runs (10 atoms, 49 k-points): 17 s (bands at 7 k-points) and 18 s (bands at 6 k-points) on 4 vCPUs (AMD EPYC).", "Gaussian-process model of a hybrid's correction to the bands, 3 runs: 1 s each on 4 vCPUs (Intel Xeon), summing to 3 s.", "HSE06+SOC single point with band energies, 2 runs (10 atoms, 25 k-points, light settings): 3.1 min (bands at 13 k-points) and 3.7 min (bands at 18 k-points) on 16 vCPUs (AMD EPYC).", "BoltzTraP2, band interpolation and Boltzmann transport, 3 runs (10 atoms, 26 bands): from 56 s to 61 s (both of those: 195 irreducible k-points) on 4 vCPUs (AMD EPYC), summing to 2.9 min.", "Together these used 2.5 vCPU-hours."]}}